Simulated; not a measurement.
{"formula": "Fe3Ni2", "space_group": "P4/mmm", "property": "electric field gradients and quadrupole couplings", "method": {"name": "r²SCAN", "program": "our DFT code", "known_error": "In our tests on 74 crystals, none a known magnet or with a U, 83 quadrupole couplings lay typically 10% from the measured ones, but small ones can be far off, and in four salts with nearly degenerate d orbitals Fe's Mössbauer splittings were mostly 1.6 to 3 times too large."}, "notes": ["The gradients are for atoms at rest. Vzz is the tensor's principal value of largest size. A coupling is the size of eQVzz/h, for the isotope's tabulated quadrupole moment Q (Stone, IAEA, INDC(NDS)-0833, 2021). A site's number counts its element's sites in the structure's order.", "The gradients are those of the magnetic state, whose order, uneven filling of the orbitals or slight distortion can give a site a gradient or an asymmetry that the structure's symmetry forbids. Where it makes a site's atoms differ, the largest is given. An NQR line leaves out the hyperfine field of that order, which would split it.", "The remaining notes are on the crystal's structure and ground state.", "r²SCAN puts the magnetic metals Cr, Fe and Co too low in energy beside many of their compounds, so one that has been made can seem unstable, most of all where that element is among its competing phases.", "r²SCAN can give a metal moments that are too large, or that the real one lacks, and can choose the wrong order."], "caution": "Some of these results are doubtful; see the notes after them.", "values": {"sites": {"Fe1": {"Vzz_1e21_V_per_m2": 3.09, "asymmetry": 0.0}, "Fe2": {"Vzz_1e21_V_per_m2": 0.35, "asymmetry": 0.0}, "Fe3": {"Vzz_1e21_V_per_m2": 2.96, "asymmetry": 0.0}, "Fe4": {"Vzz_1e21_V_per_m2": 1.41, "asymmetry": 0.0}, "Ni1": {"Vzz_1e21_V_per_m2": -0.78, "asymmetry": 0.0, "Vzz_axis": "along c", "isotope": "61Ni", "quadrupole_coupling_size_MHz": 3.06, "highest_NQR_line_MHz": 1.53}, "Ni2": {"Vzz_1e21_V_per_m2": -0.48, "asymmetry": 0.0, "Vzz_axis": "along c", "isotope": "61Ni", "quadrupole_coupling_size_MHz": 1.86, "highest_NQR_line_MHz": 0.932}}}, "structure": {"cell": {"a": 2.504, "c": 18.058}, "sites": [["Fe", "1a", 0, 0, 0], ["Fe", "1d", 0.5, 0.5, 0.5], ["Fe", "2g", 0, 0, 0.1965], ["Fe", "2g", 0, 0, 0.3924], ["Ni", "2h", 0.5, 0.5, 0.0981], ["Ni", "2h", 0.5, 0.5, 0.2947]], "relaxed_in": "r²SCAN", "starting_structure": "a calculated one from the Materials Project"}, "ground_state": {"method": "r²SCAN", "program": "our DFT code", "energy_above_hull_meV_per_atom": 18, "magnetic_order": "ferromagnetic"}, "notes_on_the_results": {"notes": ["At Ni2, a coarser mesh of k-points changes the gradient by 6%.", "By Löwdin's projections, Ni1's d orbitals hold 8.82 electrons, and dxy + dx²−y² − (dxz + dyz)/2 − dz² is −0.02, with z along the axis of Vzz; Ni2's d orbitals hold 8.82 electrons, and dxy + dx²−y² − (dxz + dyz)/2 − dz² is 0.00, with z along the axis of Vzz. These counts move charge from anions to cations, so they compare only between sites with like neighbours, and to about 0.03 electron. A positive imbalance makes Vzz more positive, but uneven p orbitals, which aren't counted, often outweigh it.", "The gradient at Ni1 and Ni2 is less sure than the known error says. In our repeats of gradients over 0.3 × 10²¹ V/m² that passed our other checks, our DFT code's and VASP's sizes differed by over a quarter at 17 of 48 sites of Ni and 12 of 44 of Ir, against 4% of all others.", "At Fe1, Fe2, Fe3 and Fe4, a coarser mesh of k-points may change the gradient by up to a quarter, or by 0.04 × 10²¹ V/m² where it is small."]}, "run_times": {"this_property": ["Our DFT code, r²SCAN single point with electric field gradients, 2 runs (10 atoms, spin-polarised): 55 s (1,764 k-points) and 79 s (3,456 k-points) on 16 vCPUs (AMD EPYC).", "Our DFT code, r²SCAN single point (10 atoms, 784 k-points, spin-polarised): 2.5 min on 4 vCPUs (Intel Xeon).", "Together these used 46 vCPU-minutes."]}}